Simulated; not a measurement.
{"formula": "CrIrBe4", "space_group": "F-43m", "property": "magnetic ground state among collinear orders", "method": {"name": "r²SCAN", "program": "dft", "known_error": "On metals of V to Ni other than oxides and halides in our tests, it told rightly whether a magnet has a net moment or is an antiferromagnet in 82 of 96, made strong magnets' net moments 14% too large on average, and gave moments to 13 of 22 that have no magnetic order. Its competing phases and elements may have used any of our builds. Put on one zero, their energies agreed within 0.13 meV per atom in nine of ten, but about one magnetic run in fifty ended in another state."}, "notes": ["The moments are spins alone, and a site's is that within a sphere whose radius is about 0.4 of its atom's shortest bond.", "The values with spin–orbit coupling rest on a further run, with no atom moved and the spins started along c. All the others leave it out.", "The polarisation is averaged over about 0.1 eV.", "Moments that are too large can reverse the polarisation's sign, as they do in iron.", "In our tests r²SCAN made most magnetic metals' net moments too large, a few by over half. A weak moment can be several times too large, and even a large one may not be real."], "caution": "Some of these results are doubtful; see the notes after them.", "structure": {"cell": {"a": 6.116}, "sites": [["Cr", "4a", 0, 0, 0], ["Ir", "4c", 0.25, 0.25, 0.25], ["Be", "16e", 0.6249, 0.6249, 0.6249]], "relaxed_in": "r²SCAN", "starting_structure": "a calculated one from the Alexandria database"}, "values": {"magnetic_order": "ferromagnetic", "kind_of_order_is_decided_in_this_method": true, "net_moment_μB_per_formula_unit": 3.0, "magnetisation_T": 0.61, "site_moments_μB": {"Cr": 2.75, "Ir": 0.18}, "spin_polarisation_at_fermi_level_percent": 98, "with_spin_orbit": {"sizes_of_spin_moments_μB": {"Cr": 2.75, "Ir": 0.18}, "net_spin_moment_μB_per_formula_unit": 3.0}, "without_it_on_the_same_k_points": {"sizes_of_spin_moments_μB": {"Cr": 2.75, "Ir": 0.18}, "net_spin_moment_μB_per_formula_unit": 3.0}, "list_of_orders": [{"order": "parallel spins", "energy_meV_per_magnetic_atom": 0}, {"order": "spins opposed in 1/4 of the Cr–Cr pairs at 4.32 Å and half at 6.12 Å", "energy_meV_per_magnetic_atom": 73}, {"order": "spins opposed in 2/3 of the Cr–Cr pairs at 4.32 Å and none at 6.12 Å", "energy_meV_per_magnetic_atom": 165}, {"order": "spins opposed in half of the Cr–Cr pairs at 4.32 Å and all at 6.12 Å", "energy_meV_per_magnetic_atom": 175}]}, "ground_state": {"method": "r²SCAN", "program": "dft", "energy_above_hull_meV_per_atom": 0}, "notes_on_the_results": {"notes": ["By their coarse meshes of k-points, the list's energies can be several meV off.", "This is the lowest state found from six collinear starts. The list's distances and energies, per Cr, are from rougher runs with fewer k-points, on the structure relaxed from parallel spins. With the two compared states relaxed and with the full k-points, the best other state of short period (spins opposed in 2/3 of the pairs at 4.32 Å and none at 6.12 Å) lies 153 meV per Cr higher. An order that turns over less often, as with two layers up and two down, or unevenly, as with one spin in four, lies closer to parallel spins, at +66 meV per Cr with the full k-points, but isn't counted as the best other state. The list leaves out further states, from +241 up.", "The minority spin has a gap of 0.57 eV, with the Fermi level within 0.05 eV of its upper edge."]}}